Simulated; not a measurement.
{"formula": "Ca2Bi2Se5", "space_group": "P-3m1", "property": "point defect", "of": {"defect": "interstitial H"}, "method": {"name": "HSE06 supercell at one k-point, with the atoms held where r²SCAN+rVV10 left them after a search in PBEsol, and corrected for its size", "program": "VASP 6.6.1, with our DFT code for the band gap and the permittivities, and pydefect 0.10.1 for the correction", "known_error": "Hydrogen's levels were 0.09 eV from measured ones on average in eight semiconductors."}, "notes": ["Charges from +1 to −1 were calculated, in a supercell of 63 atoms whose images lie 11.0 Å apart. There, at one mean-value k-point, away from Γ, VASP relaxed eleven defect structures with PBEsol, and then, with r²SCAN+rVV10, the best at each charge that the defect held. A relaxation stops, often at its first step in the second functional, once it is predicted to gain under 4 meV more in the first or 8 meV in the second, and that gain is counted. One that runs out of steps may have up to 50 meV left. The size correction (after Kumagai and Oba) uses a static permittivity of 12 to 37 by axis.", "Only its likeliest places were calculated, so a lower one may have been missed. Only the nearest neighbours are listed, so longer bonds may be left out.", "The remaining notes are on the crystal's structure and ground state.", "The ground state's two gaps alone don't show whether spin–orbit coupling has inverted the bands.", "Without spin–orbit coupling, the gap in r²SCAN+rVV10 of a compound of Pb, Bi or Po can be far wider than the real one, as it is in PbTe and Bi₂Te₃.", "With spin–orbit coupling a gap in r²SCAN+rVV10 is usually too narrow, unless the bands are inverted, so it needn't be nearer the real one than the gap without."], "structure": {"cell": {"a": 4.163, "c": 16.638}, "sites": [["Ca", "2d", "1/3", "2/3", 0.1027], ["Bi", "2c", 0, 0, 0.3227], ["Se", "1a", 0, 0, 0], ["Se", "2d", "1/3", "2/3", 0.4147], ["Se", "2d", "1/3", "2/3", 0.7955]], "relaxed_in": "r²SCAN+rVV10", "starting_structure": "a calculated one, made by putting other elements into a structure from the Materials Project or the Crystallography Open Database and relaxing it with the learned potential PET-OMat"}, "values": {"host_band_gap_eV": 1.44, "stable_charges": [1, -1], "transition_levels": [{"charges": "+1/-1", "above_valence_band_eV": 1.13, "below_conduction_band_eV": 0.31}]}, "ground_state": {"method": "r²SCAN+rVV10", "program": "our DFT code", "energy_above_hull_meV_per_atom": 15, "magnetic_order": "none"}, "notes_on_the_results": {"notes": ["VASP then ran HSE06 on four of the defect's structures and on the perfect cell, with the atoms held. Those are the states that were stable in r²SCAN or might become so, and the hybrid hasn't tested any other charge. The valence-band top is the perfect cell's highest level, moved by r²SCAN's step from its k-point to the true top, and the gap of 1.4 eV is HSE06's by our DFT code. These values leave out spin–orbit coupling, which narrows the ground state's gap by 0.69 eV.", "As the Fermi level rises through the gap, the defect's charge goes from +1 to −1. (+1/−1) lies 1.13 eV above the valence-band top and 0.31 eV below the conduction-band bottom. It takes more than one electron at once (negative U), and there the charge 0 lies 0.30 eV higher by a hydrogen-like estimate.", "Counting from the valence-band top, the study from r²SCAN+rVV10's energies, in the same gap, has (+1/−1) at 1.06 eV.", "At a charge of +1, it has 1 Se at 1.56 Å. At a charge of −1, it has 1 Bi at 1.81 Å, and one Bi atom has moved 0.9 Å towards it."]}, "run_times": {"this_property": ["Our DFT code, r²SCAN single point, 2 runs (9 atoms): 6 s (36 k-points) and 13 s (225 k-points) on 4 vCPUs (AMD EPYC).", "Our DFT code, r²SCAN single point with band energies, 2 runs (9 atoms, 36 k-points): 7 s (bands at 5 k-points) and 18 s (bands at 59 k-points) on 4 vCPUs (AMD EPYC).", "Our DFT code, HSE06 single point (9 atoms, 98 k-points): 47 s on 16 vCPUs (AMD EPYC).", "Our DFT code, r²SCAN single point with band energies (9 atoms, 98 k-points, bands at 4 k-points): 9 s on 4 vCPUs (AMD EPYC).", "Our DFT code, r²SCAN DFPT Γ-point phonons, permittivity and Born charges with their ground state (9 atoms, 144 k-points, further k-points of its own for the field's response): 55 s on 16 vCPUs (AMD EPYC).", "pydefect, finite-size charge corrections, 19 runs: 2 to 4 s each on 4 vCPUs (AMD EPYC), summing to 60 s.", "Its runs, timed or not, include those on the perfect crystal, and the semilocal search for the defect's structures."]}}